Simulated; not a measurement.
{"formula": "LaAgPb", "space_group": "P6_3mc", "property": "Seebeck coefficient against doping and temperature", "of": {"carriers": "holes"}, "method": {"name": "Boltzmann equation at a constant relaxation time, on HSE06's bands with spin–orbit coupling, as our own script fitted them to its levels and r²SCAN's", "program": "The DFT code and BoltzTraP2 26.3.1", "known_error": "In our tests on five undoped semimetals at 300 K, it had the wrong sign in two, and missed the measured coefficients by 8 to 79 μV/K, while it gave another, Fe₂VAl, a false gap of about 1 eV. In later tests with the DFT code on ScAs and WSi₂, whose bands overlap by over 1 eV, it had the right signs, and missed their small coefficients by up to 7 μV/K. Our only test on a doped crystal whose bands overlap by over 0.1 eV in r²SCAN was Cu₃SbSe₄, which is really a semiconductor, and there it missed measured coefficients by up to 370 μV/K."}, "notes": ["BoltzTraP2 interpolated the bands from 676 k-points that symmetry leaves distinct, and misses further points near the edges by about 5 meV.", "Each mass is that of one parabolic band with as many holes and the same conductivity or Seebeck coefficient. Those are of the holes alone, and count the undoped crystal's own among them.", "The values without an axis are for grains of all orientations side by side.", "While one sign of carrier conducts, the coefficient depends on how the relaxation time changes with energy, and not on its length. The second set of values has scattering in proportion to the density of states, which in doped crystals missed measurements by more, nearly always falling short, and sometimes had the wrong sign. Among undoped semimetals it had the measured sign in CoSi, NbP, NbAs, TaAs and ScAs, but on r²SCAN's bands not in Fe₂VAl.", "Doping only moves the Fermi level in the static crystal's bands, which is crude at 10²¹ per cm³. Phonon drag and polarons are left out, and whether the crystal can be so doped or so heated isn't calculated."], "caution": "Some of these results are doubtful; see the notes after them.", "values": {"seebeck_coefficient_microvolt_per_K": null}, "structure": {"cell": {"a": 4.905, "c": 7.951}, "sites": [["La", "2a", 0, 0, 0], ["Ag", "2b", "1/3", "2/3", 0.1978], ["Pb", "2b", "1/3", "2/3", 0.7832]], "relaxed_in": "r²SCAN", "starting_structure": "a calculated one from the Materials Project"}, "ground_state": {"method": "r²SCAN", "program": "dft", "energy_above_hull_meV_per_atom": 0, "magnetic_order": "none"}, "notes_on_the_results": {"notes": ["The fit to HSE06's levels misses by more than our check allows. So the figures are only a guide, and aren't counted as this crystal's values.", "The bands are r²SCAN's, corrected by a fit to HSE06's own levels at 62 k-points. Near the edges the fit misses a point that is left out of it by about 34 meV, on average.", "The bands have an overlap of 0.73 eV, against an overlap of 0.58 eV in r²SCAN with spin–orbit coupling. A narrow gap or an overlap can change much with the method, and these results with it. HSE06 places f bands only roughly, so these results would be unreliable if the narrow f bands of La lay near a band edge, which this calculation doesn't tell.", "Within 0.3 eV of their top, the valence bands have maxima at a point near k = (0, 0, 0.13) (2 valleys). Here k is in the reciprocal axes of the conventional cell. Valleys with a barrier of under 15 meV between them count as one.", "If the real crystal has a gap, even HSE06 may leave it too narrow or closed, since the structure was relaxed without one, which can move the bonds that set it.", "The undoped crystal's own electrons and holes change the coefficient by 10 μV/K or more up to 10²⁰ per cm³ at 300 K, up to 10²⁰ at 600 K and up to 10²⁰ at 900 K, and the second set's often at heavier doping and lower temperature too. Those values, of which some even have their sign reversed, hang on the overlap, and on giving electrons and holes the same relaxation time.", "The undoped values hang on the overlap, and the coefficient above all on the assumption that electrons and holes have the same relaxation time. At 300, 600 and 900 K the two sets disagree even in its sign, so the bands alone don't settle it.", "The highest power factor is sought among the dopings of 10¹⁷ to 10²¹ per cm³ that give the coefficient the carriers' own sign, and leave the Fermi level within 0.5 eV of the overlap. At 300, 600 and 900 K it is still rising at one of those limits. At 300, 600 and 900 K its coefficient is under 100 μV/K in size, so the carriers' own conduction of heat would leave a poor thermoelectric.", "The remaining notes are on the crystal's structure and ground state.", "Learned potentials relaxed some other structures of this formula and put them higher, and DFT didn't calculate them, so one may still be lower.", "Spin–orbit coupling takes the ground state's density of states at the Fermi level from 0.07 to 0.10 per eV per atom."]}, "run_times": {"this_property": ["r²SCAN+SOC single point with band energies, 11 runs (6 atoms, 486 k-points): from 16 s (bands at 8 k-points) to 41 s (bands at 125 k-points) on 16 vCPUs (AMD EPYC), summing to 5.0 min.", "Gaussian-process model of a hybrid's correction to the bands, 5 runs: 4 to 6 s each on 4 vCPUs (AMD EPYC), summing to 25 s.", "HSE06+SOC single point with band energies, 4 runs (6 atoms, 48 k-points, light settings): from 2.8 min to 3.6 min (both of those: bands at 12 k-points) on 16 vCPUs (AMD EPYC), summing to 12 min.", "BoltzTraP2, band interpolation and Boltzmann transport (6 atoms, 24 bands, 676 irreducible k-points): 39 s on 4 vCPUs (AMD EPYC).", "BoltzTraP2, band interpolation and search for valleys (6 atoms, 24 bands, 676 irreducible k-points): 25 s on 4 vCPUs (AMD EPYC).", "Together these used 4.7 vCPU-hours."]}}